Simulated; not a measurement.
{"series": "Responses to fields and strains: GaN with 8 Ca on cation sites and 8 X on cation sites, in a cell of 48 formula units, stress-free", "what_changes": "the element X", "about": "These values are gathered from the members' own records, and the series may have further members that aren't given here. A pair of members is compared in the methods that have both. The methods disagree on it if two put it in opposite orders, each by more than any stated margin, and it's otherwise too close to tell if one is within that margin. Signs are counted likewise. A percentage is null where the mean size is within the margin. Agreement between methods doesn't show that they're right.", "quantities": [{"quantity": "the wurtzite phase's static permittivity along c", "methods_and_checks": ["DFT, for one domain at 0 K, from structures that the learned potential PET-MAD proposed. Each functional has its own relaxations. Against measurements, the static permittivity of stress-free cells in r²SCAN+rVV10 had errors of +0 to +1% (2 values) in GaN."], "members": [{"member": "Ti", "r²SCAN+rVV10": 13.84, "r²SCAN": 14.1, "PBEsol": 14.77, "LDA": 14.23, "HSE06": 13.87}, {"member": "Zr", "r²SCAN+rVV10": 14.35, "r²SCAN": 14.63, "PBEsol": 15.21, "LDA": 14.66, "HSE06": 14.45}, {"member": "Hf", "r²SCAN+rVV10": 13.45, "r²SCAN": 13.72, "PBEsol": 14.26, "LDA": 13.7, "HSE06": 13.61}, {"member": "Si", "r²SCAN+rVV10": 11.89, "r²SCAN": 12.23, "PBEsol": 12.59, "LDA": 12.01, "HSE06": 12.05}, {"member": "Ge", "r²SCAN+rVV10": 11.67, "r²SCAN": 11.82, "PBEsol": 12.45, "LDA": 11.92, "HSE06": 11.38}, {"member": "Sn", "note": "Its own record lists a doubt. In PBEsol and LDA the wurtzite phase's gap is under 0.6 eV, where a functional's error in the gap can weigh heavily on the responses.", "r²SCAN+rVV10": 12.66, "r²SCAN": 12.76, "PBEsol": 13.7, "LDA": 13.08, "HSE06": 11.99}], "agreement": {"margin": 0.05, "all methods": {"on_each_member's_sign": {"agree": 6, "disagree": 0}, "on_each_pair's_order": {"agree": 14, "disagree": 1}}, "r²SCAN against r²SCAN+rVV10": {"on_each_member's_sign": {"agree": 6, "disagree": 0}, "on_each_pair's_order": {"agree": 15, "disagree": 0}, "mean_difference": 0.233, "mean_absolute_difference_as_percent_of_the_mean_size": 1.8, "mean_absolute_difference_in_changes_between_members_as_percent_of_their_mean_size": 8.0}, "PBEsol against r²SCAN+rVV10": {"on_each_member's_sign": {"agree": 6, "disagree": 0}, "on_each_pair's_order": {"agree": 15, "disagree": 0}, "mean_difference": 0.853, "mean_absolute_difference_as_percent_of_the_mean_size": 6.6, "mean_absolute_difference_in_changes_between_members_as_percent_of_their_mean_size": 11.0}, "LDA against r²SCAN+rVV10": {"on_each_member's_sign": {"agree": 6, "disagree": 0}, "on_each_pair's_order": {"agree": 15, "disagree": 0}, "mean_difference": 0.29, "mean_absolute_difference_as_percent_of_the_mean_size": 2.2, "mean_absolute_difference_in_changes_between_members_as_percent_of_their_mean_size": 9.9}, "HSE06 against r²SCAN+rVV10": {"on_each_member's_sign": {"agree": 6, "disagree": 0}, "on_each_pair's_order": {"agree": 14, "disagree": 1}, "mean_difference": -0.085, "mean_absolute_difference_as_percent_of_the_mean_size": 1.8, "mean_absolute_difference_in_changes_between_members_as_percent_of_their_mean_size": 27.8}}}, {"quantity": "the wurtzite phase's e33, in C/m²", "methods_and_checks": ["DFT, for one domain at 0 K, from structures that the learned potential PET-MAD proposed. Each functional has its own relaxations. This quantity wasn't checked against measurements in GaN."], "members": [{"member": "Ti", "r²SCAN+rVV10": 1.16, "r²SCAN": 1.05, "PBEsol": 1.15, "LDA": 1.27, "HSE06": 1.0}, {"member": "Zr", "r²SCAN+rVV10": 1.5, "r²SCAN": 1.37, "PBEsol": 1.48, "LDA": 1.62, "HSE06": 1.34}, {"member": "Hf", "r²SCAN+rVV10": 1.42, "r²SCAN": 1.29, "PBEsol": 1.39, "LDA": 1.51, "HSE06": 1.28}, {"member": "Si", "r²SCAN+rVV10": 0.74, "r²SCAN": 0.58, "PBEsol": 0.76, "LDA": 0.9, "HSE06": 0.53}, {"member": "Ge", "r²SCAN+rVV10": 0.86, "r²SCAN": 0.77, "PBEsol": 0.84, "LDA": 0.94, "HSE06": 0.77}, {"member": "Sn", "note": "Its own record lists a doubt. In PBEsol and LDA the wurtzite phase's gap is under 0.6 eV, where a functional's error in the gap can weigh heavily on the responses.", "r²SCAN+rVV10": 1.13, "r²SCAN": 1.05, "PBEsol": 1.09, "LDA": 1.17, "HSE06": 1.02}], "agreement": {"margin": 0.015, "all methods": {"on_each_member's_sign": {"agree": 6, "disagree": 0}, "on_each_pair's_order": {"agree": 14, "disagree": 1}}, "r²SCAN against r²SCAN+rVV10": {"on_each_member's_sign": {"agree": 6, "disagree": 0}, "on_each_pair's_order": {"agree": 14, "disagree": 0, "too_close_to_tell": 1}, "mean_difference": -0.117, "mean_absolute_difference_as_percent_of_the_mean_size": 10.3, "mean_absolute_difference_in_changes_between_members_as_percent_of_their_mean_size": 9.8}, "PBEsol against r²SCAN+rVV10": {"on_each_member's_sign": {"agree": 6, "disagree": 0}, "on_each_pair's_order": {"agree": 15, "disagree": 0}, "mean_difference": -0.0167, "mean_absolute_difference_as_percent_of_the_mean_size": 2.1, "mean_absolute_difference_in_changes_between_members_as_percent_of_their_mean_size": 6.5}, "LDA against r²SCAN+rVV10": {"on_each_member's_sign": {"agree": 6, "disagree": 0}, "on_each_pair's_order": {"agree": 15, "disagree": 0}, "mean_difference": 0.1, "mean_absolute_difference_as_percent_of_the_mean_size": 8.8, "mean_absolute_difference_in_changes_between_members_as_percent_of_their_mean_size": 13.4}, "HSE06 against r²SCAN+rVV10": {"on_each_member's_sign": {"agree": 6, "disagree": 0}, "on_each_pair's_order": {"agree": 14, "disagree": 1}, "mean_difference": -0.145, "mean_absolute_difference_as_percent_of_the_mean_size": 12.8, "mean_absolute_difference_in_changes_between_members_as_percent_of_their_mean_size": 14.0}}}, {"quantity": "the wurtzite phase's d33 with its plane clamped, in pm/V", "methods_and_checks": ["DFT, for one domain at 0 K, from structures that the learned potential PET-MAD proposed. Each functional has its own relaxations. This quantity wasn't checked against measurements in GaN."], "members": [{"member": "Ti", "r²SCAN+rVV10": 4.81, "r²SCAN": 4.36, "PBEsol": 5.07, "LDA": 5.29, "HSE06": 4.1}, {"member": "Zr", "r²SCAN+rVV10": 6.94, "r²SCAN": 6.37, "PBEsol": 7.24, "LDA": 7.57, "HSE06": 6.15}, {"member": "Hf", "r²SCAN+rVV10": 6.39, "r²SCAN": 5.85, "PBEsol": 6.61, "LDA": 6.8, "HSE06": 5.76}, {"member": "Si", "r²SCAN+rVV10": 2.56, "r²SCAN": 2.06, "PBEsol": 2.8, "LDA": 3.06, "HSE06": 1.86}, {"member": "Ge", "r²SCAN+rVV10": 3.05, "r²SCAN": 2.78, "PBEsol": 3.17, "LDA": 3.31, "HSE06": 2.74}, {"member": "Sn", "note": "Its own record lists a doubt. In PBEsol and LDA the wurtzite phase's gap is under 0.6 eV, where a functional's error in the gap can weigh heavily on the responses.", "r²SCAN+rVV10": 4.44, "r²SCAN": 4.16, "PBEsol": 4.5, "LDA": 4.53, "HSE06": 3.95}], "agreement": {"margin": 0.05, "all methods": {"on_each_member's_sign": {"agree": 6, "disagree": 0}, "on_each_pair's_order": {"agree": 15, "disagree": 0}}, "r²SCAN against r²SCAN+rVV10": {"on_each_member's_sign": {"agree": 6, "disagree": 0}, "on_each_pair's_order": {"agree": 15, "disagree": 0}, "mean_difference": -0.435, "mean_absolute_difference_as_percent_of_the_mean_size": 9.3, "mean_absolute_difference_in_changes_between_members_as_percent_of_their_mean_size": 7.2}, "PBEsol against r²SCAN+rVV10": {"on_each_member's_sign": {"agree": 6, "disagree": 0}, "on_each_pair's_order": {"agree": 15, "disagree": 0}, "mean_difference": 0.2, "mean_absolute_difference_as_percent_of_the_mean_size": 4.3, "mean_absolute_difference_in_changes_between_members_as_percent_of_their_mean_size": 5.1}, "LDA against r²SCAN+rVV10": {"on_each_member's_sign": {"agree": 6, "disagree": 0}, "on_each_pair's_order": {"agree": 15, "disagree": 0}, "mean_difference": 0.395, "mean_absolute_difference_as_percent_of_the_mean_size": 8.4, "mean_absolute_difference_in_changes_between_members_as_percent_of_their_mean_size": 10.8}, "HSE06 against r²SCAN+rVV10": {"on_each_member's_sign": {"agree": 6, "disagree": 0}, "on_each_pair's_order": {"agree": 15, "disagree": 0}, "mean_difference": -0.605, "mean_absolute_difference_as_percent_of_the_mean_size": 12.9, "mean_absolute_difference_in_changes_between_members_as_percent_of_their_mean_size": 9.7}}}, {"quantity": "the wurtzite phase's thickness coupling kt², in %", "methods_and_checks": ["DFT, for one domain at 0 K, from structures that the learned potential PET-MAD proposed. Each functional has its own relaxations. This quantity wasn't checked against measurements in GaN."], "members": [{"member": "Ti", "r²SCAN+rVV10": 4.4, "r²SCAN": 3.5, "PBEsol": 4.3, "LDA": 5.1, "HSE06": 3.2}, {"member": "Zr", "r²SCAN+rVV10": 7.6, "r²SCAN": 6.3, "PBEsol": 7.4, "LDA": 8.6, "HSE06": 6.0}, {"member": "Hf", "r²SCAN+rVV10": 7.1, "r²SCAN": 5.9, "PBEsol": 6.8, "LDA": 7.8, "HSE06": 5.8}, {"member": "Si", "r²SCAN+rVV10": 1.8, "r²SCAN": 1.1, "PBEsol": 1.9, "LDA": 2.5, "HSE06": 0.9}, {"member": "Ge", "r²SCAN+rVV10": 2.5, "r²SCAN": 2.0, "PBEsol": 2.4, "LDA": 2.8, "HSE06": 2.1}, {"member": "Sn", "note": "Its own record lists a doubt. In PBEsol and LDA the wurtzite phase's gap is under 0.6 eV, where a functional's error in the gap can weigh heavily on the responses.", "r²SCAN+rVV10": 4.3, "r²SCAN": 3.7, "PBEsol": 3.9, "LDA": 4.4, "HSE06": 3.6}], "agreement": {"margin": 0.15, "all methods": {"on_each_member's_sign": {"agree": 6, "disagree": 0}, "on_each_pair's_order": {"agree": 14, "disagree": 1}}, "r²SCAN against r²SCAN+rVV10": {"on_each_member's_sign": {"agree": 6, "disagree": 0}, "on_each_pair's_order": {"agree": 14, "disagree": 0, "too_close_to_tell": 1}, "mean_difference": -0.867, "mean_absolute_difference_as_percent_of_the_mean_size": 18.8, "mean_absolute_difference_in_changes_between_members_as_percent_of_their_mean_size": 14.0}, "PBEsol against r²SCAN+rVV10": {"on_each_member's_sign": {"agree": 6, "disagree": 0}, "on_each_pair's_order": {"agree": 14, "disagree": 0, "too_close_to_tell": 1}, "mean_difference": -0.167, "mean_absolute_difference_as_percent_of_the_mean_size": 4.3, "mean_absolute_difference_in_changes_between_members_as_percent_of_their_mean_size": 7.5}, "LDA against r²SCAN+rVV10": {"on_each_member's_sign": {"agree": 6, "disagree": 0}, "on_each_pair's_order": {"agree": 14, "disagree": 0, "too_close_to_tell": 1}, "mean_difference": 0.583, "mean_absolute_difference_as_percent_of_the_mean_size": 12.6, "mean_absolute_difference_in_changes_between_members_as_percent_of_their_mean_size": 13.3}, "HSE06 against r²SCAN+rVV10": {"on_each_member's_sign": {"agree": 6, "disagree": 0}, "on_each_pair's_order": {"agree": 14, "disagree": 0, "too_close_to_tell": 1}, "mean_difference": -1.02, "mean_absolute_difference_as_percent_of_the_mean_size": 22.0, "mean_absolute_difference_in_changes_between_members_as_percent_of_their_mean_size": 18.9}}}, {"quantity": "the wurtzite phase's C33, in GPa", "methods_and_checks": ["DFT, for one domain at 0 K, from structures that the learned potential PET-MAD proposed. Each functional has its own relaxations. Against measurements, the stiffness of stress-free cells in r²SCAN+rVV10 had errors of −2 to +5% (5 values) in GaN."], "members": [{"member": "Ti", "r²SCAN+rVV10": 242.0, "r²SCAN": 240.0, "PBEsol": 228.0, "LDA": 241.0, "HSE06": 243.0}, {"member": "Zr", "r²SCAN+rVV10": 216.0, "r²SCAN": 215.0, "PBEsol": 204.0, "LDA": 214.0, "HSE06": 218.0}, {"member": "Hf", "r²SCAN+rVV10": 222.0, "r²SCAN": 221.0, "PBEsol": 210.0, "LDA": 221.0, "HSE06": 222.0}, {"member": "Si", "r²SCAN+rVV10": 289.0, "r²SCAN": 282.0, "PBEsol": 273.0, "LDA": 293.0, "HSE06": 283.0}, {"member": "Ge", "r²SCAN+rVV10": 281.0, "r²SCAN": 277.0, "PBEsol": 265.0, "LDA": 283.0, "HSE06": 282.0}, {"member": "Sn", "note": "Its own record lists a doubt. In PBEsol and LDA the wurtzite phase's gap is under 0.6 eV, where a functional's error in the gap can weigh heavily on the responses.", "r²SCAN+rVV10": 255.0, "r²SCAN": 252.0, "PBEsol": 241.0, "LDA": 258.0, "HSE06": 257.0}], "agreement": {"margin": 1.5, "all methods": {"on_each_member's_sign": {"agree": 6, "disagree": 0}, "on_each_pair's_order": {"agree": 14, "disagree": 0, "too_close_to_tell": 1}}, "r²SCAN against r²SCAN+rVV10": {"on_each_member's_sign": {"agree": 6, "disagree": 0}, "on_each_pair's_order": {"agree": 15, "disagree": 0}, "mean_difference": -3.0, "mean_absolute_difference_as_percent_of_the_mean_size": 1.2, "mean_absolute_difference_in_changes_between_members_as_percent_of_their_mean_size": 7.2}, "PBEsol against r²SCAN+rVV10": {"on_each_member's_sign": {"agree": 6, "disagree": 0}, "on_each_pair's_order": {"agree": 15, "disagree": 0}, "mean_difference": -14.0, "mean_absolute_difference_as_percent_of_the_mean_size": 5.6, "mean_absolute_difference_in_changes_between_members_as_percent_of_their_mean_size": 5.8}, "LDA against r²SCAN+rVV10": {"on_each_member's_sign": {"agree": 6, "disagree": 0}, "on_each_pair's_order": {"agree": 15, "disagree": 0}, "mean_difference": 0.833, "mean_absolute_difference_as_percent_of_the_mean_size": 0.9, "mean_absolute_difference_in_changes_between_members_as_percent_of_their_mean_size": 8.1}, "HSE06 against r²SCAN+rVV10": {"on_each_member's_sign": {"agree": 6, "disagree": 0}, "on_each_pair's_order": {"agree": 14, "disagree": 0, "too_close_to_tell": 1}, "mean_difference": 0.0, "mean_absolute_difference_as_percent_of_the_mean_size": 0.8, "mean_absolute_difference_in_changes_between_members_as_percent_of_their_mean_size": 8.3}}}]}